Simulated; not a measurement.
{"formula": "TlAgTe", "space_group": "Pnma", "property": "surface energy and band edges", "of": {"face": "(1 0 0)", "termination": "Te, with Ag at 0.17 Å beneath it as cut"}, "method": {"name": "r²SCAN+rVV10 on a slab, with HSE06 for the band edges that are marked so", "program": "dft", "known_error": "In our tests on ten faces, ionisation energies were on average 0.4 eV off in HSE06 and 0.8 in r²SCAN, and up to 1.1 and 1.7 too low (MgO), and seven faces' affinities 0.3 and 0.4 eV off on average, and up to 0.9 and 1.2; the surface energy is untested."}, "notes": ["The cut breaks 15.7 Tl–Te (3.60 to 3.63 Å) and 5.2 Ag–Te (2.79 Å) bonds per nm², besides 5.2 Tl–Ag (3.45 Å) contacts, for the two new faces together.", "The slab is bare and stoichiometric. A learned potential (PET-OMat) chose its cut and starting positions, from which r²SCAN+rVV10 relaxed it, with its middle held. A reconstruction may have been missed.", "The remaining notes are on the crystal's structure and ground state.", "r²SCAN+rVV10 puts Cu's and Ag's filled d levels too high, so such a compound's gap is typically 0.6 to 1.1 eV too narrow, and can close.", "With spin–orbit coupling a gap in r²SCAN+rVV10 is usually too narrow, so it needn't be nearer the real one than the gap without."], "caution": "Some of these results are doubtful; see the notes after them.", "values": {"surface_energy_J_per_m2": 0.5, "ionisation_energy_eV": 5.06, "electron_affinity_eV": 4.22, "ionisation_energy_hse06_eV": 5.24, "electron_affinity_hse06_eV": 4.15, "gap_at_face_eV": 0.84, "tensile_surface_stress_averaged_over_directions_N_per_m": 0.6, "outer_atoms_move_out_from_slab_middle_A": {"Te": 0.27}}, "structure": {"cell": {"a": 8.696, "b": 4.885, "c": 7.823}, "sites": [["Tl", "4c", 0.0144, 0.25, 0.1761], ["Ag", "4c", 0.335, 0.25, 0.916], ["Te", "4c", 0.1842, 0.25, 0.6013]], "relaxed_in": "r²SCAN+rVV10", "starting_structure": "a measured one from the Crystallography Open Database", "slab": {"atoms": 36, "thickness_A": 26.1, "surface_cell": {"a": 4.88, "b": 7.82, "gamma": 90.0}}}, "ground_state": {"method": "r²SCAN+rVV10", "program": "dft", "energy_above_hull_meV_per_atom": 0, "magnetic_order": "none"}, "notes_on_the_results": {"notes": ["Relaxing forms new Ag–Ag bonds of 3.05 Å.", "It moves Ag atoms by up to 1.3 Å, so the values are of a face that has rearranged, and may no longer end as it was cut.", "The values leave out spin–orbit coupling, which takes the crystal's gap from 0.84 to 0.59 eV, and can move both band edges.", "Another cut of this face gives 0.39 J/m²."]}, "run_times": {"this_property": ["The learned potential PET-OMat, first guess at the structure, which DFT may not use (12 atoms): 8 s on 4 vCPUs (Intel Xeon).", "The learned potential PET-OMat, screening and relaxations of candidate slabs, 3 runs (at most 128 atoms): from 34 s (1 face) to 7.8 min (14 faces) on 16 vCPUs, summing to 9.3 min.", "r²SCAN+rVV10 relaxation in a fixed cell, 7 runs (cell with vacuum): from 13 s (24 atoms, 15 k-points, 6 steps) to 1.7 min (36 atoms, 15 k-points, 7 steps) on 16 vCPUs, summing to 6.3 min.", "r²SCAN+rVV10 relaxation in a fixed cell, 2 runs (24 atoms, cell with vacuum): 97 s (10 k-points, 6 steps) and 2.0 min (15 k-points, 9 steps) on 4 vCPUs (Intel Xeon).", "r²SCAN+rVV10 single point, 9 runs: from 15 s (12 atoms, 108 k-points) to 56 s (24 atoms, 8 k-points, cell with vacuum) on 4 vCPUs, summing to 5.9 min.", "r²SCAN+rVV10 single point, 7 runs (cell with vacuum): from 30 s (24 atoms, 12 k-points) to 78 s (36 atoms, 24 k-points) on 16 vCPUs (Intel Xeon), summing to 5.1 min.", "r²SCAN+rVV10 single point with band energies, 4 runs (36 atoms, cell with vacuum): from 44 s (18 k-points, bands at 18 k-points) to 2.7 min (24 k-points, bands at 22 k-points) on 16 vCPUs, summing to 7.5 min.", "r²SCAN+rVV10 single point with band energies, 2 runs (12 atoms, bands at 1 k-point): 17 s (54 k-points) and 18 s (72 k-points) on 4 vCPUs (Intel Xeon).", "HSE06 single point with band energies (12 atoms, 54 k-points, bands at 9 k-points): 52 s on 16 vCPUs (Intel Xeon).", "HSE06 single point (12 atoms, 54 k-points): 2.4 min on 16 vCPUs (AMD EPYC).", "HSE06 single point, 4 runs (24 atoms, cell with vacuum): from 2.0 min (8 k-points) to 5.4 min (12 k-points) on 16 vCPUs (Intel Xeon), summing to 12 min.", "Together these used 12 vCPU-hours.", "These runs were for 5 cuts of its faces together."]}}